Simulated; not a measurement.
{"formula": "SrGa2O4", "space_group": "P2_1/c", "property": "the electronic and static permittivities, Born charges and optical vibrations at Γ", "method": {"name": "the dielectric response, starting from the crystal as relaxed in HSE06", "program": "our DFT code", "run_in": "HSE06", "by_quantity": ["birefringence: HSE06, of the electrons alone, at long wavelengths; in size", "refractive index: HSE06, of the electrons alone, at long wavelengths"], "in_general": "Perturbation theory gives the electronic permittivity and, except in most magnets, the Born charges. Where it can't take the ground state's functional, another stands in. Harmonic vibrations give the ions' part. Against measurements, r²SCAN's electronic permittivity was typically 5% off (HSE06's 2%), at worst 31% high or 66% low, and the top frequency 3%. Across 120 crystals, r²SCAN's static permittivity was typically 4% off below 20, and 21% above. Our DFT code gives the electrons' response and force constants. A repeat uses VASP. Our own scripts take slopes where runs give only forces or Berry phases, impose symmetry and sum rules, find the modes, and apply Gonze and Lee's formulas.", "caveats": ["Our DFT code calculated the response to a field and the vibrations at Γ by perturbation theory in HSE06, for the relaxed crystal. The force constants come from a coarser k-mesh than usual, and are corrected by the change that r²SCAN shows between the two. The field's k-mesh was a little too coarse. So the response is corrected by two thirds of the change that r²SCAN shows from that mesh to a converged one, since HSE06's electronic permittivity changed by about that share in our tests.", "Those differ slightly, which adds to the error of any difference between the runs, and can by itself fail a check."]}, "values": {"electronic_permittivity": 3.02, "static_permittivity": 10.1, "refractive_index": 1.738, "birefringence": 0.039, "lowest_optical_vibration_at_Γ_in_cm⁻¹": 50, "highest_vibration_at_Γ_without_the_longitudinal_shift_in_cm⁻¹": 780, "highest_vibration_at_Γ_with_the_longitudinal_shift_in_cm⁻¹": 793}, "structure": {"cell": {"a": 8.406, "b": 9.019, "c": 10.718, "beta": 94.13}, "sites": [["Sr", "4e", 0.0016, 0.2137, 0.3696], ["Sr", "4e", 0.4654, 0.74, 0.1484], ["Ga", "4e", 0.1784, 0.0576, 0.1395], ["Ga", "4e", 0.2202, 0.5635, 0.3693], ["Ga", "4e", 0.2947, 0.1069, 0.6194], ["Ga", "4e", 0.3046, 0.5952, 0.8894], ["O", "4e", 0.02, 0.0101, 0.8223], ["O", "4e", 0.1541, 0.2444, 0.0742], ["O", "4e", 0.2184, 0.5655, 0.0411], ["O", "4e", 0.2287, 0.7479, 0.2926], ["O", "4e", 0.2609, 0.5829, 0.5388], ["O", "4e", 0.2834, 0.0778, 0.2975], ["O", "4e", 0.3479, 0.0616, 0.7854], ["O", "4e", 0.4902, 0.1592, 0.5665]], "relaxed_in": "HSE06", "starting_structure": "a calculated one from the Materials Project"}, "notes_on_the_results": {"notes": ["Our DFT code calculated the response to a field and the vibrations at Γ by perturbation theory in HSE06, for the relaxed crystal. The force constants come from a coarser k-mesh than usual, and are corrected by the change that r²SCAN shows between the two. The field's k-mesh was a little too coarse. So the response is corrected by two thirds of the change that r²SCAN shows from that mesh to a converged one, since HSE06's electronic permittivity changed by about that share in our tests. Uncorrected, its mean is 3.00.", "Electronic permittivity ε∞, with the ions held: 3.04 along b, and from 2.95 to 3.08 in the plane of a and c, with a mean of 3.02. Well below the gap and above the vibrations, the mean gives a refractive index of 1.738, and the birefringence is 0.039.", "Born charges in e, as means over directions, with their range over an element's sites: Sr +2.48 to +2.49, Ga +2.66 to +2.70, O −1.99 to −1.93.", "Static permittivity, with the ions free and the cell held: 10.4 along b, and from 8.52 to 11.5 in the plane of a and c, with a mean of 10.1. Of the 7.12 that the ions add to the mean, 0.73 comes from the vibration at 80 cm⁻¹ (kinetic energy 62% Sr, 22% O and 16% Ga). The lowest vibration that adds 0.1 or more is at 68 cm⁻¹ (62% Sr, 22% O and 15% Ga), and adds 0.20. The polar vibrations' mean frequency, weighted by what each adds and taken over inverse squares, is 131 cm⁻¹.", "Optical vibrations at Γ, without the longitudinal shift, run from 50 to 780 cm⁻¹, and number 165. The lowest one's kinetic energy is 44% Sr, 29% Ga and 27% O, and the highest one's 94% O. With the field that a long polar wave brings, the highest frequency in any direction is 793 cm⁻¹."]}, "run_times": {"this_calculation": ["Our DFT code, HSE06 DFPT Γ-point phonons with their ground state (56 atoms, 6 k-points): 31 min on 32 vCPUs (AMD EPYC).", "Our DFT code, r²SCAN DFPT Γ-point phonons with their ground state, 2 runs (56 atoms): 2.2 min (6 k-points) and 3.5 min (12 k-points) on 16 vCPUs (AMD EPYC).", "Our DFT code, HSE06 single point (56 atoms, 4 k-points): 44 s on 16 vCPUs (Intel Xeon).", "Our DFT code, HSE06 DFPT permittivity and Born charges with their ground state (56 atoms, 4 k-points): 22 min on 32 vCPUs (AMD EPYC).", "Our DFT code, r²SCAN DFPT permittivity and Born charges with their ground state (56 atoms, 4 k-points): 3.9 min on 16 vCPUs (AMD EPYC).", "Our DFT code, r²SCAN DFPT permittivity and Born charges with their ground state (56 atoms, 12 k-points, 12-point k-mesh for the density and further k-points of its own for the field's response): 1.9 min on 16 vCPUs (AMD EPYC).", "Together these used 32 vCPU-hours."]}}